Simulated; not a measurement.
{"formula": "RuV3S6", "space_group": "P-1", "property": "plasma frequency and Fermi velocity", "method": {"name": "r²SCAN", "program": "The DFT code and BoltzTraP2 26.3.1", "known_error": "In our tests on 28 metals, its plasma frequencies missed the measured ones by 13% in the median and were mostly too high, most of all in the magnets Fe and FeSn, at 1.7 and 2.6 times the measured."}, "notes": ["BoltzTraP2 interpolated the bands from 1796 irreducible k-points. The sums over the Fermi surface are at 300 K, without spin–orbit coupling. The plasma frequency is Drude's, unscreened. All electrons are taken to have one mean free path λ, which isn't calculated. Correlations that make electrons heavier are left out.", "These are the figures of the magnetic order that is given, and can change much with that order.", "The remaining notes are on the crystal's structure and ground state.", "Without a U, r²SCAN can turn an insulating sulfide or selenide with moments into a metal, as r²SCAN did GaV₄S₈ in our tests, though most such metals had no gap in HSE06 either.", "r²SCAN can give a metal moments that are too large, or that the real one lacks, and can choose the wrong order."], "caution": "The crystal's structure or ground state is in some doubt; see the notes after the results.", "structure": {"cell": {"a": 5.803, "b": 5.879, "c": 6.467, "alpha": 90.56, "beta": 116.33, "gamma": 119.56}, "sites": [["Ru", "1a", 0, 0, 0], ["V", "1g", 0, 0.5, 0.5], ["V", "2i", 0.3536, 0.1795, 0.5125], ["S", "2i", 0.16, 0.9113, 0.7461], ["S", "2i", 0.1596, 0.7493, 0.2458], ["S", "2i", 0.5009, 0.5884, 0.7566]], "relaxed_in": "r²SCAN", "starting_structure": "a calculated one from the Alexandria database"}, "values": {"plasma_frequency_eV": 0.74, "rms_fermi_velocity_1e5_m_per_s": 1.15, "resistivity_times_mean_free_path_1e-16_ohm_m2": 113, "lowest_plasma_frequency_eV": 0.55, "highest_plasma_frequency_eV": 0.88, "resistivity_times_mean_free_path_along_best_axis_1e-16_ohm_m2": 87.2, "resistivity_times_mean_free_path_along_worst_axis_1e-16_ohm_m2": 178, "spin_polarisation_of_current_percent": 95}, "ground_state": {"method": "r²SCAN", "program": "dft", "energy_above_hull_meV_per_atom": 87, "magnetic_order": "ferrimagnetic", "kind_of_order_is_decided_in_this_method": false}, "notes_on_the_results": {"notes": ["The plasma frequency is 0.88 eV at 14° from [111], 0.75 at 16° from a and 0.55 at 22° from [01−1], with a root mean square of 0.74.", "The resistivity times λ is 87.2 × 10⁻¹⁶ Ω m² at 18° from the normal to the ab plane, 105 at 11° from a and 178 at 23° from [01−1], with a harmonic mean of 113.", "The mean plasma frequency is 0.73 eV for the majority spin and 0.12 eV for the minority spin, which add in squares. In these sums the two spins have 0.25 and 0.01 states per eV and atom, with root-mean-square velocities of 1.16 and 0.97 × 10⁵ m/s. With one relaxation time, the current's spin polarisation is 95%, in favour of the majority spin.", "The remaining notes are on the crystal's structure and ground state.", "The magnetic order is undecided, since most of the net moment is that of V spins, alone or in chains or layers, on which the other spins' couplings largely cancel, and no order was obtained that differs only in that these alternate.", "In its magnetic order, a distortion shifts atoms by up to 0.08 Å, which is averaged out in the structure that is given."]}, "run_times": {"this_property": ["r²SCAN single point with band energies, 6 runs (10 atoms, 640 k-points, spin-polarised): from 91 s (bands at 226 k-points) to 2.2 min (bands at 898 k-points) on 16 vCPUs (Intel Xeon), summing to 11 min.", "BoltzTraP2, band interpolation and Boltzmann transport, 3 runs (10 atoms): from 5 s (7 bands, 226 irreducible k-points) to 24 s (8 bands, 1,796 irreducible k-points) on 4 vCPUs (AMD EPYC), summing to 36 s.", "Together these used 3.0 vCPU-hours."]}}